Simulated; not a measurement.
{"formula": "TcBr4", "space_group": "Pbca", "property": "altermagnetism and spin splitting", "method": {"name": "r²SCAN+rVV10", "program": "dft", "known_error": "Its classing of a given order agreed with a second analysis for all 137 antiferromagnets in our tests, so it is as sure as the calculated order and structure."}, "notes": ["These values belong to the calculated collinear order, which may well not be the real one, and another order would have others.", "In the calculated order, spins are opposed in half of the Tc–Tc pairs at 3.81 Å. The real crystal's pattern can be another.", "The remaining notes are on the crystal's structure and ground state.", "Without a U, the gap in r²SCAN+rVV10 of a compound with moments on an open d shell can be several times too narrow.", "r²SCAN+rVV10 can choose the wrong magnetic order, or give one to a crystal that really has none."], "structure": {"cell": {"a": 6.346, "b": 12.217, "c": 14.816}, "sites": [["Tc", "8c", 0.0947, 0.1295, 0.1787], ["Br", "8c", 0.0567, 0.7496, 0.9315], ["Br", "8c", 0.0776, 0.7466, 0.1915], ["Br", "8c", 0.2329, 0.5122, 0.309], ["Br", "8c", 0.2461, 0.0081, 0.0687]], "relaxed_in": "r²SCAN+rVV10", "starting_structure": "a measured one from the Crystallography Open Database"}, "values": {"is_altermagnet": false, "largest_spin_moment_within_a_sphere_μB": 1.98, "best_other_order_less_best_altermagnet_meV_per_magnetic_atom": -4.3}, "ground_state": {"method": "r²SCAN+rVV10", "program": "dft", "energy_above_hull_meV_per_atom": 0, "magnetic_order": "antiferromagnetic"}, "notes_on_the_results": {"notes": ["It isn't an altermagnet, since a translation takes one spin's atoms to the other's, which makes the two spins' bands the same at every k-point. Of the orders that were searched, the best altermagnet lies 4.3 meV per Tc higher. That compares the best order of each sort on the structure and k-points of the search's rougher runs, and so leaves out what each gains by relaxing."]}}